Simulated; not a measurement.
{"case": "Te in place of Ge or Si at the interface of Si₀.₅Ge₀.₅ on Si(001)", "method": "The results below are calculated by density functional theory, and not measured. Each follows the name of its functional. The learned potential PET-MAD relaxed 182 starting structures. From its lowest, undistorted sites and displacements of the best, r²SCAN in our DFT code (PAW, 500 eV, Gaussian smearing of 0.1 eV) relaxed 28 to 0.02 eV/Å on a shifted 3×3 k-mesh, and gave the listed sites' values on 7×7. The cell keeps the clean superlattice's size. HSE06, also in our DFT code, ran on the whole cell at r²SCAN's structures. Its value is its difference from r²SCAN on 3×3, added to r²SCAN's. Taking that on 2×2 instead moves the energies and shifts that are given by up to 0.01 eV. Band edges are the bulk crystal's in the same functional, placed in the cell by the potential at its atoms. For the lower density, only each region's lowest site, and any undistorted rival of a distorted one, were relaxed again by r²SCAN in a wider cell, with spin where they had it and values on 4×4. The meshes leave a change of under about 0.03 eV between the densities unresolved. A site has spin only where a moment is given. Nothing has spin–orbit coupling.", "check_against_measurements": "Eight partition energies, of B, P and As between Si or Ge and SiGe and of Be and Zn at junctions on GaAs and InP, were compared with values worked out from measured concentrations, after scaling to the measured alloy where that differed. r²SCAN had the preferred side right in all eight and missed them by 0.05 eV (root mean square), and HSE06 by 0.07 eV, against 0.12 eV for guessing no preference. Arsenic was tested only against Ge, and the values on Si are means over two ordered alloys, of which that with 25% Ge gave P no preference. No measurement tested the segregation energies to the interface itself, the shifts, the offsets, any interstitial, any other dopant or host, or any other sort of junction.", "numerical_checks": "In 13 cases at such junctions, r²SCAN single points in VASP came within 0.02 eV of our DFT code's for one segregation energy each and any shift, and a finer k-mesh moved those by up to 0.02 eV. A longer search found no lower site for that energy. In eight more, with Li, Na, Cu, Br, Tl, Pb, Sc and Cd, r²SCAN in VASP came within 0.03 eV.", "limits": "This is one ordered interface at 0 K, with one dopant atom in each cell. It has no steps, dislocations, vacancies, clusters or second phases, which can dominate a real sample, and nothing tests whether so much of the dopant would dissolve.", "interface": "Calculated figures here are r²SCAN's, unless another method is named. The cell is a coherent (001) superlattice of 27 Å of Si and 28 Å of Si₀.₅Ge₀.₅, in the diamond structure, at r²SCAN's lattice constant of Si (a = 5.444 Å). The Si₀.₅Ge₀.₅ is compressed by 1.9% in the plane. The Si₀.₅Ge₀.₅ is an ordered stand-in for the random alloy, in which every atom has two Ge and two Si neighbours. The atoms and the period were relaxed in r²SCAN from the ideal lattice's sites. No intermixed or stepped interface was tried, and there are no dislocations.", "definitions": "The segregation energy is that of the cell with Te on the lowest site found at the interface, less that with it on the lowest found in one side's interior, both in place of Ge or Si. It is negative where the dopant prefers the interface, which reaches from about 3.6 Å under the boundary to 2.8 Å over it. The boundary is the height at which Si, below, meets Si₀.₅Ge₀.₅. The energies in sites count from that lowest site at the interface. Every cell is neutral and has one dopant, so in an interior too the dopants form a sheet. Its carriers can pass to the other side, 1 to 2 nm away, so that reference isn't a bulk crystal's at a set Fermi level. The shift is the rise that the dopant gives to the bands of Si₀.₅Ge₀.₅ against those of Si, from the electrostatic potential at each side's deep atoms, followed along its slope to the boundary. Only one of the cell's two interfaces is doped. An offset is the edge of Si₀.₅Ge₀.₅ less that of Si. Te was also tried as an interstitial, with DFT only where the potential put that near the lowest. Sites that replace different atoms are compared at the chemical potentials that the crystals Si and SiGe set.", "warnings": ["The alloy is one ordered arrangement. In r²SCAN two such alloys on Si departed from a steady trend with Ge by about 0.1 eV in the conduction offset and 0.06 eV in donors' energies, so smaller values needn't have a random alloy's sign.", "Some of these results are doubtful; see the notes after them."], "dopant_density_in_1e14_per_cm2": 1.69, "segregation_energy_eV": {"from the interior of Si": {"r2SCAN": -0.03, "HSE06": -0.04}, "from the interior of Si₀.₅Ge₀.₅": {"r2SCAN": -0.09, "HSE06": -0.07}}, "band_offset_shift_eV": {"r2SCAN": null, "HSE06": null}, "lowest_site_at_the_interface": {"relaxed_in": "r2SCAN", "place": "the third atomic layer of Si", "sort": "in place of Si", "height_over_the_boundary_A": -3.4, "neighbours": "2 Si at 2.53 Å", "replaces_atom": 71, "an_atom_beside_it_bonds_to_one_beside_its_copy_in_the_next_cell": true, "largest_move_of_another_atom_A": 0.8}, "partition_energy_eV": {"inside Si₀.₅Ge₀.₅ less inside Si": {"r2SCAN": 0.06, "HSE06": 0.04}}, "band_offsets_eV": {"r2SCAN": {"clean": {"valence": 0.33, "conduction": 0.1}}, "HSE06": {"clean": {"valence": 0.38, "conduction": 0.08}}}, "at_a_lower_density_in_r2SCAN": {"dopant_density_in_1e14_per_cm2": 0.84, "segregation_energy_eV": {"from the interior of Si": 0.02, "from the interior of Si₀.₅Ge₀.₅": -0.11}, "band_offset_shift_eV": null, "neighbours_at_the_interface": "4 Si at 2.67 to 2.69 Å"}, "sites": [{"relaxed_in": "r2SCAN", "place": "the interior of Si", "sort": "in place of Si", "height_over_the_boundary_A": -14.3, "neighbours": "2 Si at 2.53 Å", "replaces_atom": 37, "an_atom_beside_it_bonds_to_one_beside_its_copy_in_the_next_cell": true, "largest_move_of_another_atom_A": 0.8, "counts_as_the_interface": false, "energy_eV": {"r2SCAN": 0.03, "HSE06": 0.04}}, {"relaxed_in": "r2SCAN", "place": "the sixth atomic layer of Si", "sort": "in place of Si", "height_over_the_boundary_A": -7.5, "neighbours": "2 Si at 2.53 Å", "replaces_atom": 57, "an_atom_beside_it_bonds_to_one_beside_its_copy_in_the_next_cell": true, "largest_move_of_another_atom_A": 0.8, "counts_as_the_interface": false, "energy_eV": {"r2SCAN": 0.03}}, {"relaxed_in": "r2SCAN", "place": "the third atomic layer of Si", "sort": "in place of Si", "height_over_the_boundary_A": -3.4, "neighbours": "2 Si at 2.53 Å", "replaces_atom": 71, "an_atom_beside_it_bonds_to_one_beside_its_copy_in_the_next_cell": true, "largest_move_of_another_atom_A": 0.8, "counts_as_the_interface": true, "energy_eV": {"r2SCAN": 0.0, "HSE06": 0.0}, "band_offset_shift_eV": {"r2SCAN": null, "HSE06": null}}, {"relaxed_in": "r2SCAN", "place": "the second atomic layer of Si", "sort": "in place of Si", "height_over_the_boundary_A": -2.0, "neighbours": "2 Si at 2.53 Å", "replaces_atom": 75, "an_atom_beside_it_bonds_to_one_beside_its_copy_in_the_next_cell": true, "largest_move_of_another_atom_A": 0.8, "counts_as_the_interface": true, "energy_eV": {"r2SCAN": 0.01, "HSE06": 0.01}, "band_offset_shift_eV": {"r2SCAN": null, "HSE06": null}}, {"relaxed_in": "r2SCAN", "place": "the first atomic layer of Si", "sort": "in place of Si", "height_over_the_boundary_A": -0.7, "neighbours": "1 Si at 2.51 Å and 1 Ge at 2.60 Å", "replaces_atom": 77, "an_atom_beside_it_bonds_to_one_beside_its_copy_in_the_next_cell": true, "largest_move_of_another_atom_A": 0.8, "counts_as_the_interface": true, "energy_eV": {"r2SCAN": 0.07}, "band_offset_shift_eV": {"r2SCAN": null}}, {"relaxed_in": "r2SCAN", "place": "the first atomic layer of Si₀.₅Ge₀.₅", "sort": "in place of Si", "height_over_the_boundary_A": 0.7, "neighbours": "2 Si at 2.52 Å", "replaces_atom": 83, "an_atom_beside_it_bonds_to_one_beside_its_copy_in_the_next_cell": true, "largest_move_of_another_atom_A": 0.8, "counts_as_the_interface": true, "energy_eV": {"r2SCAN": 0.06}, "band_offset_shift_eV": {"r2SCAN": null}}, {"relaxed_in": "r2SCAN", "place": "the interior of Si₀.₅Ge₀.₅", "sort": "in place of Si", "height_over_the_boundary_A": 13.3, "neighbours": "1 Si at 2.50 Å and 1 Ge at 2.59 Å", "replaces_atom": 119, "an_atom_beside_it_bonds_to_one_beside_its_copy_in_the_next_cell": true, "largest_move_of_another_atom_A": 0.8, "counts_as_the_interface": false, "energy_eV": {"r2SCAN": 0.09, "HSE06": 0.07}}, {"relaxed_in": "r2SCAN", "place": "the interior of Si₀.₅Ge₀.₅", "sort": "in place of Ge", "height_over_the_boundary_A": 13.4, "neighbours": "1 Si at 2.51 Å and 1 Ge at 2.59 Å", "replaces_atom": 117, "an_atom_beside_it_bonds_to_one_beside_its_copy_in_the_next_cell": true, "largest_move_of_another_atom_A": 0.8, "counts_as_the_interface": false, "energy_eV": {"r2SCAN": 0.14}}], "change_in_an_electrons_potential_energy": {"about": "In r²SCAN, with the dopant on that lowest site: the median over the other atoms in slices of 4 Å, against the deep atoms of Si.", "height_over_the_boundary_A": [-26, -22, -18, -14, -10, -6, -2, 2, 6, 11, 14, 18, 22, 26], "eV": [0.06, 0.05, 0.03, 0.01, -0.01, -0.06, 0.1, 0.14, 0.15, 0.13, 0.12, 0.11, 0.09, 0.07]}, "why_null": ["For r²SCAN's shift, HSE06's shift and a shift in sites: a site's form may exist only in a dense sheet, and no wider cell bore it out.", "For the lower density's shift: the doped cell has a partly filled band or bent bands, so that the shift depends on where it's read."], "structures": {"about": "Cartesian positions in Å, both relaxed in r²SCAN. The doped one has the lowest site at the interface, and began from PET-MAD's relaxed structure. Atoms count from 1.", "cell": [[7.6995, 0.0, 0.0], [0.0, 7.6995, 0.0], [0.0, 0.0, 55.3415]], "boundary_z": 27.25, "clean": ["Si 0.008 -0.029 0.707", "Si 3.858 3.821 0.707", "Si 3.843 0.025 0.694", "Si -0.007 3.874 0.694", "Si 1.928 0.006 2.065", "Si 5.778 3.856 2.066", "Si 5.772 -0.008 2.053", "Si 1.922 3.841 2.052", "Si 1.918 1.927 3.427", "Si 5.767 5.777 3.427", "Si 1.932 5.771 3.414", "Si 5.782 1.921 3.414", "Si 3.852 1.925 4.776", "Si 0.003 5.775 4.775", "Si 3.846 5.772 4.788", "Si -0.003 1.922 4.788", "Si 0.001 -0.004 6.144", "Si 3.850 3.846 6.144", "Si 3.849 0.001 6.142", "Si -0.001 3.851 6.142", "Si 1.925 0.000 7.505", "Si 5.775 3.850 7.505", "Si 5.774 -0.003 7.503", "Si 1.924 3.847 7.503", "Si 1.923 1.924 8.866", "Si 5.773 5.774 8.866", "Si 1.926 5.773 8.864", "Si 5.775 1.923 8.864", "Si 3.850 1.924 10.226", "Si 0.000 5.773 10.226", "Si 3.849 5.773 10.227", "Si -0.001 1.924 10.227", "Si -0.001 -0.002 11.588", "Si 3.850 3.848 11.588", "Si 3.849 -0.001 11.588", "Si 0.000 3.849 11.588", "Si 1.924 -0.001 12.949", "Si 5.774 3.849 12.949", "Si 5.774 -0.001 12.949", "Si 1.925 3.848 12.949", "Si 1.925 1.923 14.311", "Si 5.774 5.773 14.311", "Si 1.924 5.774 14.310", "Si 5.774 1.924 14.310", "Si 3.849 1.923 15.672", "Si 0.000 5.773 15.672", "Si 3.849 5.774 15.672", "Si 0.000 1.924 15.672", "Si -0.001 -0.001 17.032", "Si 3.849 3.849 17.032", "Si 3.850 -0.002 17.034", "Si 0.000 3.848 17.034", "Si 1.923 -0.001 18.394", "Si 5.773 3.849 18.393", "Si 5.775 0.000 18.395", "Si 1.925 3.849 18.395", "Si 1.925 1.923 19.755", "Si 5.775 5.773 19.755", "Si 1.924 5.775 19.757", "Si 5.774 1.925 19.757", "Si 3.849 1.922 21.118", "Si -0.001 5.772 21.118", "Si 3.851 5.778 21.116", "Si 0.001 1.928 21.116", "Si -0.003 0.002 22.472", "Si 3.847 3.852 22.472", "Si 3.852 -0.001 22.485", "Si 0.003 3.849 22.485", "Si 1.917 -0.001 23.833", "Si 5.768 3.848 23.833", "Si 5.782 0.004 23.846", "Si 1.932 3.854 23.846", "Si 1.929 1.919 25.195", "Si 5.779 5.769 25.195", "Si 1.922 5.784 25.208", "Si 5.772 1.934 25.208", "Si 3.844 1.901 26.567", "Si -0.007 5.751 26.567", "Si 3.858 5.804 26.553", "Si 0.008 1.955 26.553", "Ge -0.032 0.011 27.934", "Ge 3.818 3.860 27.934", "Si 3.875 -0.005 27.949", "Si 0.025 3.845 27.950", "Ge 1.940 -0.030 29.343", "Ge 5.789 3.819 29.343", "Si 5.756 0.026 29.358", "Si 1.906 3.877 29.358", "Ge 1.954 1.942 30.748", "Ge 5.804 5.792 30.748", "Si 1.897 5.758 30.763", "Si 5.746 1.907 30.763", "Si 3.866 1.905 32.169", "Si 0.016 5.754 32.169", "Ge 3.832 5.799 32.154", "Ge -0.018 1.949 32.154", "Ge -0.024 -0.017 33.567", "Ge 3.826 3.833 33.566", "Si 3.870 0.018 33.569", "Si 0.020 3.867 33.569", "Ge 1.945 -0.023 34.973", "Ge 5.794 3.827 34.972", "Si 5.754 0.022 34.976", "Si 1.905 3.871 34.975", "Ge 1.948 1.946 36.379", "Ge 5.797 5.796 36.379", "Si 1.903 5.756 36.381", "Si 5.753 1.907 36.381", "Si 3.869 1.906 37.788", "Si 0.018 5.756 37.787", "Ge 3.828 5.797 37.785", "Ge -0.021 1.948 37.785", "Ge -0.023 -0.020 39.192", "Ge 3.827 3.830 39.192", "Si 3.869 0.020 39.192", "Si 0.019 3.870 39.192", "Ge 1.945 -0.021 40.598", "Ge 5.796 3.829 40.598", "Si 5.754 0.021 40.598", "Si 1.904 3.871 40.598", "Ge 1.945 1.948 42.004", "Ge 5.796 5.797 42.004", "Si 1.904 5.756 42.004", "Si 5.754 1.906 42.004", "Si 3.869 1.907 43.410", "Si 0.019 5.756 43.410", "Ge 3.827 5.797 43.410", "Ge -0.023 1.947 43.411", "Ge -0.022 -0.021 44.818", "Ge 3.828 3.829 44.817", "Si 3.868 0.021 44.815", "Si 0.018 3.871 44.815", "Ge 1.948 -0.020 46.224", "Ge 5.796 3.830 46.224", "Si 5.752 0.021 46.221", "Si 1.903 3.870 46.221", "Ge 1.945 1.949 47.629", "Ge 5.793 5.799 47.630", "Si 1.904 5.755 47.627", "Si 5.754 1.905 47.627", "Si 3.870 1.909 49.033", "Si 0.019 5.759 49.032", "Ge 3.825 5.792 49.036", "Ge -0.024 1.943 49.036", "Ge -0.018 -0.023 50.448", "Ge 3.832 3.826 50.448", "Si 3.865 0.022 50.433", "Si 0.016 3.872 50.433", "Ge 1.954 -0.016 51.854", "Ge 5.804 3.833 51.854", "Si 5.746 0.018 51.839", "Si 1.897 3.869 51.839", "Ge 1.939 1.957 53.259", "Ge 5.790 5.806 53.259", "Si 1.906 5.749 53.245", "Si 5.756 1.899 53.244", "Si 3.875 1.930 54.652", "Si 0.025 5.780 54.653", "Ge 3.818 5.765 54.668", "Ge -0.032 1.915 54.668"], "doped": ["Si -0.003 -0.006 0.701", "Si 3.846 3.843 0.701", "Si 3.831 0.047 0.687", "Si -0.018 3.897 0.687", "Si 1.917 0.029 2.054", "Si 5.767 3.878 2.053", "Si 5.761 0.014 2.040", "Si 1.911 3.863 2.040", "Si 1.907 1.949 3.411", "Si 5.757 5.799 3.410", "Si 1.922 5.793 3.397", "Si 5.771 1.943 3.396", "Si 3.843 1.948 4.753", "Si -0.008 5.797 4.753", "Si 3.837 5.795 4.766", "Si -0.014 1.945 4.766", "Si -0.009 0.019 6.117", "Si 3.842 3.868 6.116", "Si 3.840 0.025 6.115", "Si -0.011 3.874 6.114", "Si 1.916 0.023 7.472", "Si 5.766 3.873 7.474", "Si 5.765 0.021 7.472", "Si 1.915 3.871 7.469", "Si 1.916 1.948 8.827", "Si 5.765 5.797 8.830", "Si 1.918 5.796 8.825", "Si 5.768 1.947 8.828", "Si 3.841 1.947 10.183", "Si -0.006 5.796 10.182", "Si 3.840 5.795 10.184", "Si -0.007 1.947 10.184", "Si -0.004 0.021 11.539", "Si 3.841 3.871 11.540", "Si 3.840 0.022 11.539", "Si -0.005 3.872 11.540", "Si 1.918 0.020 12.900", "Si 5.768 3.869 12.892", "Si 5.768 0.019 12.889", "Si 1.918 3.869 12.900", "Si 1.919 1.944 14.258", "Si 5.769 5.796 14.244", "Si 1.919 5.795 14.258", "Si 5.769 1.943 14.244", "Si 3.851 1.942 15.606", "Si -0.013 5.795 15.607", "Si 3.851 5.795 15.606", "Si -0.013 1.942 15.607", "Si -0.012 0.019 16.965", "Si 3.856 3.868 16.958", "Si 3.854 0.019 16.966", "Si -0.016 3.868 16.960", "Si 1.921 0.019 18.304", "Si 5.769 3.868 18.336", "Si 5.771 0.020 18.338", "Si 1.921 3.869 18.290", "Si 1.922 1.950 19.645", "Si 5.771 5.793 19.700", "Si 1.922 5.787 19.646", "Si 5.770 1.945 19.702", "Si 3.820 1.964 21.032", "Si 0.022 5.772 21.028", "Si 3.822 5.775 21.029", "Si 0.023 1.967 21.028", "Si 0.091 0.020 22.331", "Si 3.810 3.871 22.413", "Si 3.747 0.018 22.342", "Si 0.038 3.869 22.417", "Si 1.912 0.020 23.836", "Si 5.772 3.870 23.669", "Te 5.774 0.027 23.858", "Si 1.928 3.875 23.836", "Si 1.920 1.950 25.203", "Si 5.760 5.081 25.631", "Si 1.914 5.796 25.215", "Si 5.755 2.671 25.642", "Si 3.775 1.975 26.660", "Si 0.044 5.729 26.659", "Si 3.788 5.782 26.647", "Si 0.056 2.024 26.643", "Ge -0.052 0.036 27.961", "Ge 3.690 3.887 28.096", "Si 3.863 0.022 27.980", "Si 0.094 3.868 28.095", "Ge 1.923 -0.006 29.388", "Ge 5.766 3.845 29.378", "Si 5.740 0.052 29.401", "Si 1.871 3.898 29.588", "Ge 1.932 1.919 30.867", "Ge 5.786 5.815 30.796", "Si 1.876 5.826 30.880", "Si 5.727 1.935 30.811", "Si 3.863 1.913 32.244", "Si -0.021 5.798 32.247", "Ge 3.830 5.841 32.230", "Ge -0.057 1.955 32.232", "Ge -0.067 0.008 33.657", "Ge 3.809 3.858 33.620", "Si 3.868 0.042 33.656", "Si -0.004 3.892 33.625", "Ge 1.923 0.002 35.031", "Ge 5.774 3.851 35.032", "Si 5.731 0.045 35.073", "Si 1.885 3.896 35.026", "Ge 1.928 1.973 36.432", "Ge 5.776 5.810 36.449", "Si 1.883 5.778 36.434", "Si 5.733 1.939 36.452", "Si 3.845 1.933 37.845", "Si 0.003 5.775 37.843", "Ge 3.804 5.816 37.841", "Ge -0.036 1.975 37.841", "Ge -0.039 0.003 39.239", "Ge 3.804 3.853 39.248", "Si 3.849 0.043 39.240", "Si 0.004 3.893 39.247", "Ge 1.927 0.002 40.644", "Ge 5.777 3.852 40.643", "Si 5.736 0.043 40.640", "Si 1.885 3.893 40.652", "Ge 1.928 1.968 42.048", "Ge 5.778 5.821 42.044", "Si 1.887 5.780 42.048", "Si 5.736 1.928 42.044", "Si 3.852 1.928 43.447", "Si 0.001 5.780 43.447", "Ge 3.811 5.820 43.447", "Ge -0.041 1.968 43.447", "Ge -0.039 0.002 44.851", "Ge 3.812 3.851 44.849", "Si 3.853 0.043 44.848", "Si 0.002 3.893 44.846", "Ge 1.931 0.003 46.251", "Ge 5.781 3.852 46.251", "Si 5.737 0.043 46.250", "Si 1.887 3.892 46.247", "Ge 1.930 1.972 47.652", "Ge 5.779 5.821 47.653", "Si 1.889 5.777 47.649", "Si 5.739 1.928 47.650", "Si 3.855 1.932 49.051", "Si 0.005 5.781 49.051", "Ge 3.810 5.815 49.054", "Ge -0.039 1.966 49.054", "Ge -0.032 0.000 50.461", "Ge 3.818 3.849 50.461", "Si 3.852 0.044 50.446", "Si 0.002 3.894 50.446", "Ge 1.941 0.006 51.862", "Ge 5.790 3.856 51.862", "Si 5.733 0.040 51.847", "Si 1.883 3.890 51.847", "Ge 1.927 1.979 53.262", "Ge 5.777 5.828 53.262", "Si 1.894 5.771 53.247", "Si 5.743 1.921 53.247", "Si 3.863 1.953 54.651", "Si 0.013 5.803 54.651", "Ge 3.806 5.787 54.666", "Ge -0.044 1.937 54.666"]}, "notes_on_the_results": {"warnings": ["On one or more of the main sites, an atom beside Te bonds to one beside its copy in the next cell. A lone dopant may not be able to take that form, so any values at the lower density are the better guide."]}, "run_times": ["r²SCAN relaxation in our DFT code, 41 runs (160 to 320 atoms): 76 to 578 s each on 16 vCPUs (AMD EPYC).", "search of the dopant's sites with the learned potential PET-MAD (160 atoms): 326 s on 16 vCPUs (Intel Xeon).", "r²SCAN single point in our DFT code, 29 runs (2 to 160 atoms): 4 to 461 s each on 16 vCPUs (AMD EPYC, Intel Xeon).", "HSE06 single point in our DFT code, 5 runs (160 atoms): 180 to 329 s each on 32 vCPUs (AMD EPYC).", "HSE06 single point in our DFT code, 5 runs (160 atoms): 114 to 180 s each on 16 vCPUs (AMD EPYC).", "r²SCAN single point in our DFT code, 4 runs (320 atoms): 284 to 490 s each on 32 vCPUs (AMD EPYC).", "r²SCAN band edges of a bulk crystal in our DFT code, 4 runs (2 to 8 atoms): 4 to 14 s each on 16 vCPUs (AMD EPYC).", "HSE06 band edges of a bulk crystal in our DFT code, 2 runs (2 to 8 atoms): 6 to 22 s each on 16 vCPUs (AMD EPYC)."]}